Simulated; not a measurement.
{"formula": "Mg2TiFeRh4", "space_group": "P4/mmm", "property": "plasma frequency and Fermi velocity", "method": {"name": "r²SCAN", "program": "The DFT code and BoltzTraP2 26.3.1", "known_error": "In our tests on 28 metals, its plasma frequencies missed the measured ones by 13% in the median and were mostly too high, most of all in the magnets Fe and FeSn, at 1.7 and 2.6 times the measured."}, "notes": ["BoltzTraP2 interpolated the bands from 180 irreducible k-points. The sums over the Fermi surface are at 300 K, without spin–orbit coupling. The plasma frequency is Drude's, unscreened. All electrons are taken to have one mean free path λ, which isn't calculated. Correlations that make electrons heavier are left out.", "These are the figures of the magnetic order that is given, and can change much with that order.", "The remaining notes are on the crystal's structure and ground state.", "r²SCAN puts the magnetic metals Cr, Fe and Co too low in energy beside many of their compounds, so one that has been made can seem unstable, most of all where that element is among its competing phases.", "r²SCAN can give a metal moments that are too large, or that the real one lacks, and can choose the wrong order."], "structure": {"cell": {"a": 4.307, "c": 6.107}, "sites": [["Mg", "1a", 0, 0, 0], ["Mg", "1d", 0.5, 0.5, 0.5], ["Ti", "1b", 0, 0, 0.5], ["Fe", "1c", 0.5, 0.5, 0], ["Rh", "4i", 0, 0.5, 0.2482]], "relaxed_in": "r²SCAN", "starting_structure": "a calculated one from the Open Quantum Materials Database"}, "values": {"plasma_frequency_eV": 3.43, "rms_fermi_velocity_1e5_m_per_s": 5.65, "resistivity_times_mean_free_path_1e-16_ohm_m2": 25.0, "lowest_plasma_frequency_eV": 3.23, "highest_plasma_frequency_eV": 3.53, "resistivity_times_mean_free_path_along_best_axis_1e-16_ohm_m2": 23.4, "resistivity_times_mean_free_path_along_worst_axis_1e-16_ohm_m2": 29.1, "spin_polarisation_of_current_percent": 42}, "ground_state": {"method": "r²SCAN", "program": "dft", "energy_above_hull_meV_per_atom": 14, "magnetic_order": "ferromagnetic"}, "notes_on_the_results": {"notes": ["The plasma frequency is 3.53 eV in the ab plane and 3.23 along c, with a root mean square of 3.43.", "The resistivity times λ is 23.4 × 10⁻¹⁶ Ω m² in the ab plane and 29.1 along c, with a harmonic mean of 25.0.", "The mean plasma frequency is 2.90 eV for the majority spin and 1.84 eV for the minority spin, which add in squares. In these sums the two spins have 0.11 and 0.09 states per eV and atom, with root-mean-square velocities of 6.42 and 4.53 × 10⁵ m/s. With one relaxation time, the current's spin polarisation is 42%, in favour of the majority spin."]}, "run_times": {"this_property": ["r²SCAN single point with band energies, 3 runs (8 atoms, 768 k-points, spin-polarised): from 11 s (bands at 180 k-points) to 20 s (bands at 320 k-points) on 16 vCPUs (AMD EPYC), summing to 43 s.", "BoltzTraP2, band interpolation and Boltzmann transport, 2 runs (8 atoms, 11 bands): 9 s (75 irreducible k-points) and 9 s (180 irreducible k-points) on 4 vCPUs (AMD EPYC).", "Together these used 13 vCPU-minutes."]}}